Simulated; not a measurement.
{"formula": "SrAlSnH", "space_group": "P3m1", "property": "relaxed structure and formation energy", "method": {"name": "r²SCAN", "program": "dft", "known_error": "On compounds other than oxides and halides in our tests, it missed measured formation enthalpies by 0.06 eV per atom and volumes by 1.6% on average. Its competing phases and elements may have used any of our builds. Put on one zero, their energies agreed within 0.13 meV per atom in nine of ten, but about one magnetic run in fifty ended in another state."}, "notes": ["A learned potential took the relaxation's first steps, and DFT finished it. No distortion of lower symmetry was looked for, except any that an order of spins or orbitals brings, so the crystal may be unstable against one.", "The values with spin–orbit coupling rest on a further run, with no atom moved. All the others leave it out.", "The hull is built from a list of measured and predicted phases of these elements, in the same method. Most of those were relaxed by a learned potential and then loosely by DFT, which in a few left the potential's cell as it was.", "The formation energy leaves out zero-point energy, which matters with so much hydrogen.", "The formation energy is relative to fcc Sr (ferromagnetic in r²SCAN, unlike the real metal; the moments lower that metal by about 8 meV per Sr atom), fcc Al, grey Sn and H₂ molecules.", "Our list of phases has no other structure of this formula, so none was compared.", "With spin–orbit coupling a gap in r²SCAN is usually too narrow, so it needn't be nearer the real one than the gap without."], "structure": {"cell": {"a": 4.495, "c": 5.127}, "sites": [["Sr", "1a", 0, 0, 0], ["Al", "1b", "1/3", "2/3", 0.4265], ["Sn", "1c", "2/3", "1/3", 0.5538], ["H", "1b", "1/3", "2/3", 0.0913]], "relaxed_in": "r²SCAN", "before_relaxation": {"source": "a calculated one, made by putting other elements into a structure from the Materials Project or the Crystallography Open Database and relaxing it with the learned potential PET-OMat", "space_group": "P3m1", "cell": {"a": 4.533, "c": 5.084}, "sites": [["Sr", "1a", 0, 0, 0], ["Al", "1b", "1/3", "2/3", 0.4192], ["Sn", "1c", "2/3", "1/3", 0.5542], ["H", "1b", "1/3", "2/3", 0.0783]]}}, "values": {"formation_energy_eV_per_atom": -0.545, "energy_above_hull_meV_per_atom": 0, "cohesive_energy_eV_per_atom": 3.29, "band_gap_eV": 0.87, "gap_is_direct": false, "least_direct_gap_eV": 1.5, "density_g_per_cm3": 4.34, "volume_Å3_per_atom": 22.43, "magnetic_order": "none", "formation_energy_with_spin_orbit_eV_per_atom": -0.546, "band_gap_with_spin_orbit_eV": 0.73, "least_direct_gap_with_spin_orbit_eV": 1.49, "dimensions_of_bonding": 3, "is_polar": true, "nearest_neighbours_Å": {"Al–H": 1.72, "Sr–H": 2.64, "Al–Sn": 2.68}, "neighbours": {"Sr": "3 H at 2.64 Å, 3 Al at 3.39 Å and 3 Sn at 3.46 Å [3 more Sn at 3.85 Å]", "Al": "1 H at 1.72 Å, 3 Sn at 2.68 Å and 3 Sr at 3.39 Å", "Sn": "3 Al at 2.68 Å and 3 Sr at 3.46 Å [3 more Sr at 3.85 Å]", "H": "1 Al at 1.72 Å and 3 Sr at 2.64 Å"}, "lowest_mixture_of_other_formulas": [{"formula": "Sr2AlH7", "space_group": "C2/c", "share_of_atoms": 0.357, "formation_energy_eV_per_atom": -0.506, "structure_is_from": "the Materials Project"}, {"formula": "SrSn2", "space_group": "P6_3mc", "share_of_atoms": 0.214, "formation_energy_eV_per_atom": -0.604, "structure_is_by_analogy": true}, {"formula": "SrSn", "space_group": "Cmcm", "share_of_atoms": 0.214, "formation_energy_eV_per_atom": -0.795, "structure_is_from": "the Materials Project"}, {"formula": "Al", "share_of_atoms": 0.214}], "energy_above_that_mixture_meV_per_atom": -65}, "notes_on_the_results": {"notes": ["Through its 3 H, Sr shares corners with 6 Sr (Sr–H–Sr 117°). That count leaves out Al and Sn.", "The relaxed crystal is itself among the listed phases, one from OQMD.", "No moments survive from a start with parallel spins.", "The band gap is indirect, from A to M. The least direct gap lies at M.", "At its size, the gap in r²SCAN is typically 20 to 40% too narrow, by our tests, and can be under half the real one."]}, "run_times": {"relaxation_and_ground_state": ["r²SCAN single point, 3 runs (4 atoms): from 4 s (486 k-points) to 7 s (5×5×5 k-mesh, spin-polarised) on 4 vCPUs, summing to 15 s.", "r²SCAN relaxation, 2 runs (4 atoms, 5 steps): 7 s (5×5×5 k-mesh) and 8 s (486 k-points) on 4 vCPUs.", "r²SCAN single point with band energies, 2 runs (4 atoms, 288 k-points): 4 s (bands at 28 k-points) and 10 s (bands at 190 k-points) on 4 vCPUs (AMD EPYC).", "r²SCAN+SOC single point with band energies (4 atoms, 144 k-points, bands at 10 k-points): 8 s on 4 vCPUs (AMD EPYC).", "r²SCAN+SOC single point with band energies (4 atoms, 144 k-points, with a search for the band edges over many further k-points): 5 s on 16 vCPUs (Intel Xeon).", "Together these used 4.8 vCPU-minutes."]}}